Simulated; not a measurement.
{"material": "amorphous In₈₃Si₁₀W₇ oxide", "nominal_atomic_percent": {"In": 31.26, "O": 62.34, "Si": 3.77, "W": 2.64}, "how_its_cells_were_made": "The learned potential PET-MAD-S 1.6 cooled 6 melts of about 101 atoms (starting temperature 3200 to 3700 K) at 70 to 81 K/ps, with its pressure corrected to DFT's, to 45% of their starting temperature, and then to 300 K in a few ps. VASP, in r²SCAN+rVV10 without spin, then relaxed each glass's atoms and volume at 0 K. Springs kept the hot anions from pairing. So fast a quench leaves more disorder than a real glass has, and the composition may really crystallise or unmix.", "cell": "Number 1 of 6. One cell's values scatter about the glass's.", "atoms_in_the_cell": {"In": 32, "O": 65, "Si": 4, "W": 3}, "structure": {"method": "A learned potential's quench, last relaxed in r²SCAN+rVV10 by our DFT code.", "cubic_cell_side_angstrom": 11.121, "positions_angstrom": {"In": [[8.33, 4.14, 7.28], [4.55, 8.79, 7.25], [0.88, 5.1, 0.13], [5.04, 3.66, 8.57], [6.27, 10.62, 10.07], [7.93, 8.71, 7.79], [0.15, 4.44, 5.02], [7.19, 0.6, 1.84], [3.02, 3.22, 5.86], [8.23, 5.78, 4.39], [7.47, 2.61, 10.41], [3.19, 4.65, 2.96], [3.33, 8.1, 10.07], [10.86, 10.4, 2.58], [3.89, 0.62, 8.35], [10.6, 7.45, 6.2], [5.21, 5.82, 5.96], [9.54, 7.34, 1.26], [6.84, 6.62, 9.67], [0.82, 0.26, 6.06], [10.92, 2.48, 9.02], [8.45, 9.2, 4.25], [5.25, 0.27, 4.89], [2.16, 1.46, 3.28], [5.84, 3.29, 3.0], [1.49, 10.95, 10.82], [1.94, 5.32, 8.22], [9.01, 1.52, 4.29], [4.37, 1.98, 0.35], [9.54, 10.31, 10.29], [6.46, 6.53, 1.98], [3.84, 9.84, 1.96]], "O": [[0.78, 6.54, 4.87], [3.89, 0.12, 3.39], [8.27, 2.26, 6.25], [2.99, 1.1, 10.2], [8.63, 8.07, 5.97], [2.0, 10.87, 7.82], [10.67, 8.61, 3.84], [3.91, 5.1, 7.4], [4.29, 7.84, 5.4], [6.09, 7.44, 7.75], [9.47, 10.27, 8.17], [10.15, 9.32, 0.88], [8.69, 2.02, 8.77], [1.76, 3.55, 3.99], [10.62, 1.37, 7.24], [8.7, 3.94, 0.33], [2.64, 6.13, 10.04], [4.29, 4.0, 10.47], [4.94, 5.17, 1.6], [8.17, 7.55, 2.96], [6.91, 4.43, 9.02], [6.61, 1.46, 3.85], [3.76, 2.64, 2.28], [6.28, 9.45, 4.62], [2.78, 6.66, 3.35], [2.0, 9.2, 3.22], [4.57, 9.72, 9.22], [2.62, 8.23, 8.01], [0.04, 3.58, 1.39], [8.76, 10.99, 5.69], [5.4, 10.91, 0.9], [9.65, 5.47, 5.91], [7.44, 4.6, 2.84], [4.51, 4.2, 4.59], [8.8, 2.09, 2.22], [7.59, 8.99, 9.82], [7.95, 0.48, 10.97], [5.63, 1.66, 9.61], [2.63, 5.15, 1.07], [4.92, 6.73, 10.74], [0.19, 6.59, 8.07], [7.08, 11.09, 7.89], [1.3, 4.02, 6.72], [9.85, 4.43, 8.67], [2.5, 1.27, 5.36], [11.1, 0.67, 4.19], [8.7, 10.76, 2.95], [7.0, 4.87, 5.95], [9.77, 5.56, 2.56], [0.73, 9.33, 9.53], [10.88, 0.85, 10.32], [6.3, 2.45, 1.09], [4.28, 2.34, 7.25], [1.21, 3.85, 9.61], [5.02, 8.24, 2.63], [6.17, 6.7, 4.25], [9.78, 3.46, 3.98], [0.63, 7.06, 1.72], [1.32, 0.36, 1.73], [4.66, 10.73, 6.66], [2.67, 9.31, 0.41], [10.43, 6.26, 10.57], [0.52, 9.23, 6.68], [8.72, 6.79, 8.56], [7.72, 6.71, 0.39]], "Si": [[3.98, 5.4, 0.13], [5.39, 8.14, 4.21], [1.4, 9.36, 8.06], [10.07, 6.02, 9.0]], "W": [[1.25, 7.59, 3.32], [8.66, 0.7, 7.36], [9.47, 3.82, 1.96]]}}, "density": {"method": "The volume that VASP's r²SCAN+rVV10 gave after the learned potential's quench.", "known_error": "It was 4% from the measured density (root mean square) in 45 oxide glasses and dense films.", "g_per_cm3": 6.49}, "thermal_conductivity": {"method": "Calculated by the harmonic theory of Allen and Feldman, in r²SCAN+rVV10 without spin, by our plane-wave PAW DFT code. That relaxed the cell's atoms again at its volume, to 0.003 eV/Å, and found its force constants by perturbation theory, at 500 eV and Γ. They were interpolated to 4×4×4 wavevectors, with the long-ranged forces of the Born charges. A mode's diffusivity sums its couplings to the others by the heat flux, and we gave that sum's delta function a Gaussian's standard deviation of 1 meV, which is four spacings of the lower half of the modes. The modes have Bose–Einstein statistics, and the structure is frozen at every temperature. Anharmonicity, the long free paths of sound waves, any electrons' heat and a film's interfaces are left out.", "known_error": "It usually reads low, and it failed its check on films. For about 55 bulk oxide glasses at room temperature, it gave a median 0.8 of the measured value, and 0.65 to 1.1 for eight in ten. About a quarter of those were measured as diffusivities, which we multiplied by our own heat capacities. For 19 oxide and nitride films the median was 0.8 too, but that range was 0.5 to 1.6, and it predicted the changes between one laboratory's films no better than assuming none. In–Zn and In–Ga–Zn oxides read 0.45 to 0.75, and no oxide of Hf or Zr could be checked. Other temperatures are nearly unchecked, and the cold values can be much lower still, as Si₃N₄'s was at 100 K.", "at_300_k_w_per_m_k": 0.676, "along_x_y_and_z_at_300_k_w_per_m_k": [0.636, 0.64, 0.752], "by_temperature_w_per_m_k": {"100 K": 0.398, "150 K": 0.512, "200 K": 0.588, "250 K": 0.64, "300 K": 0.676, "400 K": 0.719, "500 K": 0.743, "600 K": 0.758}}, "dielectric_response": {"method": "Perturbation theory in r²SCAN+rVV10 by our DFT code, on a shifted 2×2×2 mesh, with the ions' part from the harmonic modes at Γ. One soft mode can dominate that part in a cell.", "known_error": "These weren't themselves checked against measurements. In 356 oxide cells both constants were a median 2% above those of a method in VASP, whose static constant erred by about 25% against measured oxides. That one was 1.6 to 1.8 times too high for five of nine films with much La or Zr, and only 0.4 to 0.6 of the four highest measured constants, those of Nb₂O₅, SrTa₂O₆, LaLuO₃ and a bismuth borate.", "electronic_dielectric_constant": 4.16, "static_dielectric_constant": 18.9, "mean_born_charges_e": {"In": 3.3, "O": -2.1, "Si": 3.33, "W": 5.83}}, "run_times": ["r²SCAN+rVV10 relaxation, perturbation theory with a field and Allen–Feldman sums in our DFT code (104 atoms): 702 s on 16 vCPUs (AMD EPYC)."]}